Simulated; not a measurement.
{"formula": "Pd7Se2", "space_group": "P2_1/c", "property": "surface energy and work function", "of": {"face": "(0 0 1)", "terminations": ["half a plane of Pd, with Pd at 0.55 Å and Se at 0.82 Å beneath it as cut", "half a plane of Pd, with Pd at 0.81 Å beneath it as cut"]}, "method": {"name": "r²SCAN on a slab", "program": "dft", "known_error": "In our r²SCAN tests, work functions were 0.2 eV too low on average and up to 0.7 (37 faces of 16 crystals), and five elements' mean surface energies within 21% of measurement; compounds' are untested."}, "notes": ["The surface stress is rough: in our test on one face of a metal, it went from 0.8 to 1.9 N/m with the mesh and the thickness.", "The cut leaves half of one plane on each side, and a face that ends in a whole plane can have very different values.", "The cut breaks 31.6 Pd–Pd (2.75 to 3.01 Å) and 13.3 Pd–Se (2.46 to 2.59 Å) bonds per nm², for the two new faces together.", "The slab's two sides differ, so its energy and stress are their means, and any pair of numbers is in the order of the terminations.", "The slab is bare and stoichiometric. A learned potential (PET-OMat) chose its cut and starting positions, from which r²SCAN relaxed it, with its middle held. A reconstruction may have been missed, and no other thickness was tried."], "caution": "Some of these results are doubtful; see the notes after them.", "structure": {"cell": {"a": 5.596, "b": 5.372, "c": 9.485, "beta": 93.62}, "sites": [["Pd", "2a", 0, 0, 0], ["Pd", "4e", 0.0708, 0.1547, 0.2926], ["Pd", "4e", 0.2955, 0.0816, 0.5738], ["Pd", "4e", 0.4696, 0.5985, 0.6498], ["Se", "4e", 0.2733, 0.7281, 0.8787]], "relaxed_in": "r²SCAN", "starting_structure": "a measured one from the Crystallography Open Database", "slab": {"atoms": 72, "thickness_A": 18.9, "surface_cell": {"a": 5.6, "b": 10.74, "gamma": 90.0}}}, "values": {"mean_surface_energy_J_per_m2": 1.07, "work_function_eV": [5.02, 4.95], "mean_tensile_surface_stress_averaged_over_directions_N_per_m": 2.4, "outer_atoms_move_out_from_slab_middle_A": [{"Pd": -0.52}, {"Pd": -0.31}]}, "ground_state": {"method": "r²SCAN", "program": "dft", "energy_above_hull_meV_per_atom": 17, "magnetic_order": "none"}, "notes_on_the_results": {"notes": ["Relaxing forms new Pd–Se bonds of 2.52 Å in place of severed ones.", "It moves Se atoms by up to 1.4 Å, so the values are of a face that has rearranged, and may no longer end as it was cut.", "Another cut of this face, which the learned potential puts about as low or lower, wasn't calculated to the end or failed a check."]}, "run_times": {"this_property": ["The learned potential PET-OMat, first guess at the structure, which DFT may not use (18 atoms): 9 s on 4 vCPUs (Intel Xeon).", "The learned potential PET-OMat, screening and relaxations of candidate slabs, 3 runs (at most 112 atoms): from 76 s (1 face) to 6.3 min (15 faces) on 16 vCPUs (AMD EPYC), summing to 9.2 min.", "r²SCAN relaxation in a fixed cell, 6 runs (cell with vacuum): from 61 s (36 atoms, 28 k-points, 6 steps) to 7.2 min (72 atoms, 28 k-points, 7 steps) on 16 vCPUs, summing to 18 min.", "r²SCAN single point, 8 runs: from 55 s (18 atoms, 792 k-points) to 5.7 min (72 atoms, 60 k-points, cell with vacuum) on 16 vCPUs, summing to 20 min.", "r²SCAN single point, 2 runs (18 atoms): 4 s (770 k-points) and 5 s (990 k-points) on one H100 GPU.", "Together these used 13 vCPU-hours and 9 s of an H100.", "These runs were for 6 cuts of its faces together."]}}